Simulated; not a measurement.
{"fragment": "Ru(CH3)F4", "formula": "RuCH3F4", "face": "RuAl(100)", "about": "Part of a network of reactions for the thermal atomic layer deposition of RuAl on itself. The slab was cut from the crystal at rev-vdW-DF2's lattice (a = 2.993 Å), and is 8.8 Å thick, with its lowest 57% of atoms held and Al outermost. In rev-vdW-DF2 it had the lowest surface energy of 8 endings of 5 low-index faces that aren't polar, each in its smallest cell, at chemical potentials midway between those of the film's equilibria with its two neighbouring solids. In rev-vdW-DF2's tests of this slab with Cl, CO and an adatom, a finer k-mesh than the energies' moved an energy of adsorption by up to 0.02 eV (0.9%), a wider cell (where the site was the same) by 0.02 eV (0.9%), and more held layers by 0.02 eV (1.2%), where the percentages are of those energies' mean size.", "method": "Plane-wave PAW DFT. rev-vdW-DF2 made the structures and vibrations, from starts that learned potentials proposed, and r²SCAN+rVV10, optB88-vdW and RPBE are single points on those structures. optB88-vdW is close kin to rev-vdW-DF2, so their agreement shows little, and RPBE has no dispersion, so it binds large fragments too weakly. A star marks what is adsorbed. Each fragment is alone in its cell on a clean face, where a film that grows is crowded and rough. Energies are electronic, with no zero-point energy unless they say so. The slab is Al48Ru36, with its lowest 48 atoms held, in a cell of 1.07 nm² by 25 Å, with a dipole correction. Its k-mesh is 2×2 shifted for structures and 3×3 for energies, which are extrapolated from a Gaussian smearing of 0.2 eV. Each energy had a search for lower electronic states. rev-vdW-DF2's also tested for a magnet, and the other methods have spin only where it found one. Free molecules and solids were relaxed in rev-vdW-DF2 too, in cells and meshes of their own, and each method has one cutoff for them and the slab. Atoms count as bonded within 1.22 times the sum of their covalent radii plus 0.1 Å, and hollows of different stacking aren't told apart. Wavenumbers are with the slab held still, so by the reduced mass the stretch of a bond to one of its atoms is too low, by up to about half where that atom is much the lighter.", "search": "The learned potential PET-MAD relaxed 112 starts, which were made by docking it at random sites. It then tried 96 changes to the lowest. Another learned potential relaxed 144 more starts. DFT relaxed 2 of the proposed structures.", "known_errors": ["Against 9 binding energies of H, O and small molecules on Ru, Rh and Ir, derived from measurements, the mean absolute error was 0.33 eV (29% of the mean size) in rev-vdW-DF2, 0.49 (43%) in r²SCAN+rVV10, 0.33 (29%) in optB88-vdW and 0.29 (25%) in RPBE. In rev-vdW-DF2, all of them were too strong. RPBE's error is mostly that of NH₃ and two alkanes, which it binds too weakly or not at all. In rev-vdW-DF2, 7 differences between them of over 0.2 eV (0.61 on average) were 25% off, and 100% had the right sign. So rev-vdW-DF2 missed our pass mark (0.2 eV and 25%, with differences under 50% off and 85% right in sign). Trends between faces are barely tested. No measured case had a halogen, a precursor or a large ligand, or was on Mo or a compound.", "In all 26 whole reactions that were checked against tabulated enthalpies (of metal halides, carbonyls and RuO₄), all four methods put the way from the gaseous precursor to the film too far uphill, by a mean 1.6 to 1.9 eV a molecule (47% to 57% of the mean size). Their spread doesn't show this error, and how it's shared among the steps is unknown.", "A random 75 early fragments were searched again, about three times as hard and from another seed. In rev-vdW-DF2 that found a state over 0.1 eV lower (3% of a mean formation energy) in 6 of them, by at most 0.8 eV. The larger ones among them had had about 50 to 65 starts on PET-MAD, where later ones have 112."], "first_starts_that_became_something_else_on_PET-MAD": {"Ru(CH3)F3* + F*": 34, "Ru(CH3)F2* + 2 F*": 3, "Ru(CH3)F* + 3 F*": 2}, "formation_energy_eV": {"reaction": "Ru(solid) + CH4(g) + 4 HF(g) → Ru(CH3)F4* + 2.5 H2(g)", "rev-vdW-DF2": -3.92, "r²SCAN+rVV10": -4.47, "optB88-vdW": -4.55, "RPBE": -2.93, "range": "1.62 eV, 41% of their mean size (0.63 eV without RPBE)", "signs": "agree"}, "in_rev-vdW-DF2": {"bonded": "Ru to 4 Al; F to 1 Al (×4)", "bonds_to_the_slab_Å": {"Ru1–Al(s)": [2.72, 2.72, 2.73, 2.73], "F6–Al(s)": [1.79], "F7–Al(s)": [1.79], "F8–Al(s)": [1.79], "F9–Al(s)": [1.79]}, "own_bonds_Å": {"Ru1–C2": 2.06, "C2–H3": 1.1, "C2–H4": 1.1, "C2–H5": 1.1, "Ru1–F6": 2.13, "Ru1–F7": 2.13, "Ru1–F8": 2.13, "Ru1–F9": 2.13}, "bader_charge_e": -2.89, "bader_charges_e": {"Ru1": 0.57, "C2": -0.16, "H3": 0.0, "H4": 0.0, "H5": 0.0, "F6": -0.83, "F7": -0.83, "F8": -0.83, "F9": -0.83}, "work_function_eV": {"clean": 3.36, "with_it": 4.69}, "largest_move_of_a_slab_atom_Å": 0.18, "poses_and_their_eV_above_it_on_the_structures_mesh": [["Ru to 4 Al; F to 1 Al (×4)", 0.0], ["Ru to 4 Al and 1 Ru; C to 1 Al; F to 1 Al (×3)", 0.67]], "structure_Å": "Ru1 0.00 0.00 1.91; C2 0.01 0.00 3.97; H3 0.77 -0.73 4.31; H4 0.26 1.01 4.31; H5 -0.99 -0.29 4.32; F6 2.09 0.42 1.97; F7 -0.41 2.09 1.97; F8 0.42 -2.09 1.97; F9 -2.09 -0.42 1.97; Al(s) -2.06 -0.41 0.18; Al(s) -0.41 2.06 0.18; Al(s) 2.07 0.41 0.18; Al(s) 0.42 -2.06 0.18"}, "run_times": ["a search for a fragment's poses with the learned potential PET-MAD (93 atoms): 651 s on 16 vCPUs (AMD EPYC).", "relaxations with a learned potential, and not DFT (93 atoms): 24 s on one shared H100.", "rev-vdW-DF2 relaxation of a slab, 3 runs (84 to 93 atoms): 28 to 584 s each on 16 vCPUs (AMD EPYC, Intel Xeon).", "rev-vdW-DF2 single point on a slab, with a search for lower electronic states, 3 runs (84 to 93 atoms): 19 to 265 s each on 16 vCPUs (AMD EPYC).", "r²SCAN+rVV10 single point on a slab, with a search for lower electronic states, 2 runs (84 to 93 atoms): 89 to 217 s each on 16 vCPUs (AMD EPYC).", "optB88-vdW single point on a slab, with a search for lower electronic states, 2 runs (84 to 93 atoms): 42 to 54 s each on 16 vCPUs (AMD EPYC).", "RPBE single point on a slab, with a search for lower electronic states, 2 runs (84 to 93 atoms): 21 to 64 s each on 16 vCPUs (AMD EPYC, Intel Xeon).", "rev-vdW-DF2 force constants of an adsorbate by finite differences in the DFT code, 2 runs (93 atoms): 572 to 1,438 s each on 16 vCPUs (Intel Xeon)."]}